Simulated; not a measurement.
{"formula": "Ba2Ca2SbAsO", "space_group": "I4mm", "property": "orbital make-up of the electronic states", "method": {"name": "r²SCAN+rVV10, with Löwdin's projections of the states", "program": "our DFT code", "known_error": "In our tests on 61 crystals, our DFT code and VASP agreed within 0.05 eV on a centre and 1 point on a share nine times in ten, but another choice of orbitals often changes a share by 10 to 60% of itself, and typically moves a centre by 0.1 eV, or by 0.3 for an early metal's d and 0.7 for a metal's p."}, "notes": ["Our DFT code projects the states on free atoms' orbitals, made orthogonal by Löwdin's method, and our own script averages over energy, so counts and shares are approximate.", "A shell's centre is the mean energy of the middle 80% of its filled states, over all its element's atoms, and its marks are the means around their 10% and 90% points. Its count includes its share of the bonds, so a formally empty shell has one too.", "What a shell has below the lowest energy that is counted, as in the 2s bands of N, O and F, is left out, so its count can be short.", "Energies are from the valence-band top, and states are counted down to −12 eV, or −17 for Ba 5p, Sb 5s and As 4s. A shell may have gaps between its marks, so its centre is a mean and needn't be a level. Weight in a distant band can pull a mark far out, and the centre too.", "The shares of the highest filled and the lowest empty state are means over any states that are degenerate with them. Those within 0.3 eV can differ, since a flatter band nearby can outweigh that state.", "The rest of the states lies in shells that aren't named, such as most elements' outer s, or in no orbital, as between the atoms. Most metals' empty p shells aren't projected on, so their neighbours' counts and shares take in part of that weight.", "The empty d shells of Ba and Ca are projected on for the shares, and not for the counts.", "The d shells of Ba and Ca are wide enough to take in part of the neighbours' states, so their weight in the filled states can be too high.", "These states are calculated without spin–orbit coupling, which would split Ba 5p and Sb 5p.", "The remaining notes are on the crystal's structure and ground state.", "Without spin–orbit coupling, a narrow gap in r²SCAN+rVV10 of a compound of Sb, Te, Hg or Tl can be too wide as well as too narrow.", "With spin–orbit coupling a gap in r²SCAN+rVV10 is usually too narrow, so it needn't be nearer the real one than the gap without."], "structure": {"cell": {"a": 4.783, "c": 17.33}, "sites": [["Ba", "2a", 0, 0, 0], ["Ba", "2a", 0, 0, 0.3365], ["Ca", "4b", 0, 0.5, 0.1602], ["Sb", "2a", 0, 0, 0.7908], ["As", "2a", 0, 0, 0.5398], ["O", "2a", 0, 0, 0.1581]], "relaxed_in": "r²SCAN+rVV10", "starting_structure": "a calculated one from the Open Quantum Materials Database"}, "values": {"filled_shells": {"Ba 5p": {"electrons_per_atom": 6.0, "centre_eV": -13.26, "lower_mark_eV": -13.5, "upper_mark_eV": -13.0}, "Sb 5s": {"electrons_per_atom": 1.8, "centre_eV": -8.08, "lower_mark_eV": -8.4, "upper_mark_eV": -7.8}, "Sb 5p": {"electrons_per_atom": 4.9, "centre_eV": -1.21, "lower_mark_eV": -2.1, "upper_mark_eV": -0.6}, "As 4s": {"electrons_per_atom": 1.8, "centre_eV": -9.25, "lower_mark_eV": -9.5, "upper_mark_eV": -9.1}, "As 4p": {"electrons_per_atom": 4.9, "centre_eV": -1.21, "lower_mark_eV": -2.0, "upper_mark_eV": -0.7}, "O 2p": {"electrons_per_atom": 5.4, "centre_eV": -3.26, "lower_mark_eV": -3.8, "upper_mark_eV": -2.5}}, "shares_within_0.3_eV_of_the_valence_band_top_percent": {"Sb 5p": 54, "As 4p": 26, "Ba 5d": 9, "O 2p": 3, "Ca 3d": 3, "the rest": 4}, "shares_within_0.3_eV_of_the_conduction_band_bottom_percent": {"Ba 5d": 81, "Ca 3d": 8, "Sb 5p": 4, "As 4p": 3, "the rest": 4}, "shares_of_the_highest_filled_state_percent": {"Sb 5p": 56, "As 4p": 35, "O 2p": 3, "Ba 5d": 1, "Ca 3d": 1, "the rest": 4}, "shares_of_the_lowest_empty_state_percent": {"Ba 5d": 84, "Ca 3d": 11, "the rest": 5}}, "ground_state": {"method": "r²SCAN+rVV10", "program": "our DFT code", "energy_above_hull_meV_per_atom": 8, "magnetic_order": "none"}, "notes_on_the_results": {"notes": ["The highest energy at which Ba 5p holds most of the states is −13.02 eV, and the next band begins 3.50 eV above that."]}, "run_times": {"this_property": ["Our DFT code, r²SCAN+rVV10 single point with density of states, 2 runs (7 atoms, 7×7×7 k-mesh, 12×12×12 k-mesh for the density of states): 23 to 25 s each on 16 vCPUs (AMD EPYC).", "Of these, the runs added for the analysis of the shells (methods run: r²SCAN+rVV10) used 6.7 vCPU-minutes.", "Of these, the runs added for the analysis of the band edges (methods run: r²SCAN+rVV10) used 6.1 vCPU-minutes.", "A calculation may also rest on runs that weren't added for it."]}}